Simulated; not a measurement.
{"material": "amorphous SiO₂/largely crystalline HfO₂ with an oxide layer of 75% Gd and 25% Li", "family": "dipole layers between amorphous silica and largely crystalline hafnia", "design": {"dopant": "Gd", "codopant": "Li", "share": 25}, "added_cations_1e14_per_cm2": {"Gd": 5.44, "Li": 1.81}, "method": "Learned potentials made this structure. NEP89 quenched the two films, and PET-MAD relaxed them, and then, with every mass set to 25 u, melted the middle of the stack at 5000 K, held it at 3200 K for 4.5 ps, cooled it to 1400 K in 9 ps and then to 100 K, and relaxed it. r²SCAN in VASP at 420 eV (PAW, Γ point, dipole correction) then relaxed it for up to 12 steps, towards 0.12 eV/Å. Atoms tagged 0 stayed where the potentials put them, and those tagged 2 moved as one body. A threshold shift is the vacuum step of a blank, which is the same stack with a layer of HfO₂, less this stack's. The learned potential is poor for open 4f shells, so it melted Y in place of Gd, and only the DFT relaxation tells the two apart. There Gd is trivalent, with its 4f electrons held in the core, so their levels are left out of the gap. Our DFT code has no PAW file of Eu, Gd or Yb with 4f in the core, so VASP calculated these cells. The undoped ones are our DFT code's.", "check_against_measurements": "This method missed its check: for six elements, differences between mean shifts were 0.32 V off, where 0.25 was allowed and predicting no change gives 0.44. That supports a large change's direction, and not its size. The other quantities are unchecked. Measured with Gd alone, in other stacks: about −0.35 V from a cap of unknown dose, though +0.11 V without the gate's silicon overlayer (Caraveo-Frescas et al., Applied Physics Letters, 2012). No measured shift was compared for Li.", "limits": "There is no silicon channel, gate metal or fixed charge, and the layer was put at the interface by hand. The potentials have no explicit long-range electrostatics. PET-MAD's energies favour large dipoles more than r²SCAN's do, so it probably exaggerates differences between layers. The slab's free faces can set its gap. The melt's height is fixed by an assumed volume for each oxide, which the added thickness mostly repeats.", "note": "This is one small glass. Its step scatters from glass to glass by 0.6 to 1.2 V, depending on the layer, so only the mean of many is a prediction. A state's shares are of its weight inside VASP's PAW spheres, and another division would give other shares.", "zero_of_the_shifts": "The blank only adds HfO₂ to HfO₂, which should shift nothing, yet its vacuum step lies 0.26 ± 0.05 V from that of the stack with no layer, for an unknown cause. So the zero of these shifts is unsure by about that much, and those from the blank were mostly more negative than the measured ones.", "threshold_shift_of_all_cells_V": {"mean": -0.629, "standard_error": 0.085, "cells": 126, "mean_from_the_stack_with_no_layer": -0.366}, "r2SCAN": {"vacuum_step_hafnia_less_silica_eV": -0.288, "slab_gap_eV": 3.925, "highest_filled_state_shares": {"Si": 0.0, "O": 0.94, "Hf": 0.05, "Gd": 0.0, "Li": 0.0}, "lowest_empty_state_shares": {"Si": 0.08, "O": 0.29, "Hf": 0.04, "Gd": 0.57, "Li": 0.01}, "threshold_shift_V": -1.734, "largest_force_left_eV_per_angstrom": 0.273, "dopants": {"Gd": {"effective_coordination_number": 5.29, "oxygen_bond_angstrom": 2.286, "share_of_its_oxygens_on_Si": 0.6, "share_of_its_oxygens_on_Hf": 0.52}, "Li": {"effective_coordination_number": 2.97, "oxygen_bond_angstrom": 1.986, "share_of_its_oxygens_on_Si": 0.33, "share_of_its_oxygens_on_Hf": 0.67}}, "Si_O_Si_bridges": 40, "oxygens_on_one_Si": 16, "O_O_bonds": 0}, "structure_from_the_learned_potentials": {"cell_angstrom": [10.5, 10.5, 29.0], "elements": "Si O Si O Si O Si Si O O O Si O Si O O O Si O O O O Si O Si O O O O Si O O O O O O Si Si Si Si Si O O O O O Si O O O O O O O O O Si O O O Si Si O O O Si O Si O O Si Si O O Hf Hf O O Hf O Hf O O O O Hf Hf O Hf O Hf O O Hf O O O O O Hf O Hf O O O O Hf O O O O Hf O O Hf O O Hf Hf O O Hf O Hf Hf O Hf O O O Hf O O O Hf O O O O O O Hf Hf O O Gd Gd Gd O Gd O O Li Gd O O O Li O O Gd O", "tags": "010100001111110111111101100110010010111010000111100000100001010011010010121221122121122112221112211121211111221211112211122212121221221222121222111111111111111111", "positions_angstrom": [[3.743, 9.258, 7.449], [2.696, 2.871, 10.726], [0.996, 9.025, 6.608], [6.496, 9.325, 15.291], [5.669, 6.847, 7.615], [3.729, 0.395, 7.663], [1.188, 6.043, 6.288], [9.689, 3.949, 6.057], [9.824, 9.305, 12.072], [4.95, 5.919, 15.15], [9.129, 1.788, 13.553], [8.703, 0.947, 9.475], [8.014, 7.615, 11.072], [1.441, 3.877, 11.158], [6.398, 7.084, 9.04], [6.108, 5.18, 12.973], [4.751, 10.268, 13.571], [6.627, 4.302, 11.723], [0.515, 4.536, 9.961], [8.411, 9.962, 10.071], [3.923, 4.18, 17.455], [9.836, 0.154, 15.602], [3.985, 4.706, 6.41], [7.992, 3.605, 12.214], [6.053, 9.302, 13.679], [5.349, 4.508, 5.484], [6.988, 3.467, 7.318], [9.127, 1.845, 10.741], [5.352, 3.468, 11.176], [10.188, 5.199, 8.722], [9.614, 4.097, 7.684], [1.776, 9.248, 12.855], [8.946, 6.193, 9.007], [3.477, 3.138, 6.648], [2.101, 5.127, 11.925], [4.702, 2.614, 8.73], [6.033, 6.376, 14.038], [8.32, 9.16, 11.472], [4.358, 2.489, 10.331], [4.295, 1.884, 7.345], [9.247, 2.561, 12.196], [2.595, 9.152, 6.3], [4.532, 5.652, 7.66], [8.241, 4.316, 5.351], [0.747, 9.041, 8.218], [4.518, 1.018, 10.887], [8.437, 5.91, 15.838], [7.254, 9.636, 12.607], [0.295, 7.198, 13.008], [8.18, 1.117, 6.313], [0.695, 7.567, 5.941], [9.844, 1.242, 8.323], [0.072, 10.287, 6.119], [0.232, 5.026, 5.471], [1.87, 10.404, 10.376], [2.716, 5.594, 5.884], [6.854, 4.629, 6.166], [5.634, 1.477, 6.533], [7.288, 1.22, 8.724], [0.324, 3.216, 12.176], [9.772, 1.103, 6.671], [0.684, 8.4, 12.024], [5.046, 8.304, 7.112], [3.22, 8.6, 8.842], [7.11, 5.198, 10.502], [7.645, 6.565, 9.903], [6.85, 6.189, 6.676], [1.773, 9.112, 9.482], [0.929, 5.877, 7.899], [10.278, 2.436, 5.873], [0.672, 0.918, 16.103], [7.044, 1.832, 7.228], [2.04, 9.307, 19.171], [3.155, 2.897, 21.636], [2.484, 3.134, 16.564], [1.906, 6.389, 23.222], [6.01, 4.643, 23.646], [5.936, 3.023, 18.387], [7.501, 9.927, 19.75], [0.76, 4.64, 23.649], [1.907, 2.891, 23.222], [9.728, 8.226, 19.98], [8.404, 2.89, 21.636], [3.604, 1.355, 17.619], [7.139, 5.189, 19.411], [9.818, 8.139, 22.118], [7.156, 2.891, 23.223], [7.888, 4.392, 15.898], [0.075, 2.623, 19.136], [0.762, 8.14, 23.642], [4.569, 8.143, 22.118], [5.684, 9.893, 21.832], [4.518, 4.777, 20.027], [3.834, 7.307, 16.356], [0.024, 5.972, 18.558], [0.762, 1.141, 23.645], [8.404, 6.394, 21.636], [7.146, 1.266, 20.028], [5.946, 9.814, 18.332], [5.505, 6.477, 19.404], [3.203, 4.644, 23.594], [8.8, 6.38, 19.436], [0.432, 6.388, 21.832], [1.921, 0.229, 15.327], [7.152, 7.786, 19.482], [0.676, 0.882, 17.746], [3.876, 10.034, 18.843], [4.441, 8.13, 19.952], [0.434, 2.891, 21.832], [3.153, 9.89, 21.634], [4.342, 1.119, 20.023], [9.819, 4.639, 22.119], [10.002, 6.075, 15.423], [9.541, 4.28, 20.01], [7.011, 8.552, 17.146], [10.04, 0.915, 19.998], [8.454, 1.145, 23.594], [1.905, 9.89, 23.219], [0.169, 9.604, 18.718], [8.9, 2.676, 18.027], [0.564, 2.518, 15.845], [9.819, 1.142, 22.118], [6.011, 1.141, 23.648], [7.155, 6.392, 23.221], [4.018, 2.968, 19.182], [3.204, 8.141, 23.593], [0.98, 6.478, 17.021], [3.203, 1.143, 23.587], [3.945, 9.21, 16.809], [8.45, 4.642, 23.591], [4.569, 4.642, 22.119], [2.783, 6.774, 17.89], [8.454, 8.142, 23.594], [8.403, 9.893, 21.637], [7.575, 3.118, 19.502], [5.683, 2.892, 21.834], [3.154, 6.392, 21.636], [6.012, 8.144, 23.645], [2.139, 7.302, 15.166], [0.43, 9.89, 21.832], [0.418, 8.454, 17.032], [4.571, 1.141, 22.117], [7.157, 9.892, 23.223], [5.683, 6.393, 21.831], [1.924, 3.162, 18.695], [4.593, 0.63, 15.723], [5.648, 3.785, 16.228], [0.626, 8.935, 14.834], [1.778, 4.878, 15.949], [2.99, 0.442, 12.179], [5.564, 7.769, 13.361], [8.512, 9.68, 18.03], [2.107, 6.274, 10.396], [1.253, 5.545, 13.945], [5.596, 7.04, 17.463], [8.268, 6.816, 17.223], [6.459, 1.835, 15.723], [2.553, 7.42, 19.836], [1.224, 7.913, 10.539], [7.482, 6.696, 14.741], [8.568, 2.128, 15.622], [3.819, 2.675, 15.178]]}, "structure_after_r2SCAN": {"cell_angstrom": [10.5, 10.5, 29.0], "elements": "Si O Si O Si O Si Si O O O Si O Si O O O Si O O O O Si O Si O O O O Si O O O O O O Si Si Si Si Si O O O O O Si O O O O O O O O O Si O O O Si Si O O O Si O Si O O Si Si O O Hf Hf O O Hf O Hf O O O O Hf Hf O Hf O Hf O O Hf O O O O O Hf O Hf O O O O Hf O O O O Hf O O Hf O O Hf Hf O O Hf O Hf Hf O Hf O O O Hf O O O Hf O O O O O O Hf Hf O O Gd Gd Gd O Gd O O Li Gd O O O Li O O Gd O", "tags": "010100001111110111111101100110010010111010000111100000100001010011010010121221122121122112221112211121211111221211112211122212121221221222121222111111111111111111", "positions_angstrom": [[3.743, 9.258, 7.449], [2.734, 2.944, 10.461], [0.996, 9.025, 6.608], [6.441, 8.858, 15.243], [5.669, 6.847, 7.615], [3.729, 0.395, 7.663], [1.188, 6.043, 6.288], [9.689, 3.949, 6.057], [9.91, 9.08, 12.001], [4.807, 5.577, 14.933], [9.315, 1.692, 13.459], [8.712, 0.892, 9.47], [8.005, 7.525, 11.061], [1.522, 3.884, 10.994], [6.398, 7.084, 9.04], [6.172, 4.801, 12.957], [4.769, 9.86, 13.504], [6.721, 4.094, 11.627], [0.427, 4.452, 9.934], [8.386, 9.928, 10.109], [3.882, 3.632, 17.321], [9.774, -0.334, 15.464], [3.985, 4.706, 6.41], [8.18, 3.546, 12.047], [6.097, 8.938, 13.615], [5.349, 4.508, 5.484], [6.988, 3.467, 7.318], [9.283, 1.75, 10.696], [5.494, 3.191, 11.118], [10.188, 5.199, 8.722], [9.614, 4.097, 7.684], [1.868, 8.75, 12.792], [8.946, 6.193, 9.007], [3.477, 3.138, 6.648], [2.247, 5.107, 11.747], [4.702, 2.614, 8.73], [5.994, 6.04, 13.944], [8.373, 9.045, 11.473], [4.324, 2.372, 10.317], [4.295, 1.884, 7.345], [9.418, 2.491, 12.121], [2.595, 9.152, 6.3], [4.532, 5.652, 7.66], [8.241, 4.316, 5.351], [0.747, 9.041, 8.218], [4.29, 0.92, 10.935], [8.404, 5.44, 15.732], [7.338, 9.453, 12.666], [0.198, 6.848, 12.837], [8.18, 1.117, 6.313], [0.695, 7.567, 5.941], [9.844, 1.242, 8.323], [0.072, 10.287, 6.119], [0.232, 5.026, 5.471], [1.793, 10.231, 10.518], [2.716, 5.594, 5.884], [6.854, 4.629, 6.166], [5.634, 1.477, 6.533], [7.288, 1.22, 8.724], [0.477, 3.215, 12.126], [9.772, 1.103, 6.671], [0.703, 8.067, 11.916], [5.046, 8.304, 7.112], [3.22, 8.6, 8.842], [7.034, 5.133, 10.456], [7.626, 6.495, 9.897], [6.85, 6.189, 6.676], [1.748, 9.028, 9.506], [0.929, 5.877, 7.899], [10.278, 2.436, 5.873], [0.636, 0.366, 16.023], [7.044, 1.832, 7.228], [1.932, 8.61, 19.056], [3.126, 2.194, 21.444], [2.439, 2.635, 16.427], [1.878, 5.686, 23.031], [5.981, 3.941, 23.454], [5.87, 2.356, 18.21], [7.289, 9.27, 19.663], [0.731, 3.937, 23.457], [1.878, 2.189, 23.031], [9.769, 7.43, 19.795], [8.376, 2.188, 21.445], [3.502, 0.793, 17.518], [7.089, 4.515, 19.197], [9.789, 7.436, 21.926], [7.128, 2.189, 23.031], [7.877, 3.923, 15.748], [0.036, 1.99, 18.962], [0.733, 7.437, 23.451], [4.54, 7.441, 21.926], [5.655, 9.19, 21.641], [4.508, 4.081, 19.866], [3.724, 6.749, 16.295], [-0.201, 5.072, 18.147], [0.733, 0.439, 23.454], [8.375, 5.692, 21.444], [7.053, 0.618, 19.896], [5.818, 9.16, 18.201], [5.473, 5.791, 19.255], [3.174, 3.942, 23.403], [8.768, 5.676, 19.252], [0.404, 5.685, 21.641], [1.855, -0.263, 15.148], [7.08, 7.108, 19.351], [0.64, 0.203, 17.645], [3.748, 9.337, 18.772], [4.382, 7.456, 19.779], [0.406, 2.189, 21.64], [3.124, 9.188, 21.443], [4.288, 0.438, 19.862], [9.79, 3.937, 21.928], [9.93, 5.678, 15.218], [9.491, 3.613, 19.864], [6.937, 7.922, 17.054], [10.014, 0.284, 19.839], [8.425, 0.442, 23.402], [1.876, 9.187, 23.028], [0.065, 8.971, 18.639], [8.824, 2.019, 17.894], [0.519, 1.979, 15.898], [9.79, 0.439, 21.927], [5.982, 0.439, 23.456], [7.126, 5.69, 23.03], [3.955, 2.285, 19.022], [3.175, 7.439, 23.401], [0.889, 5.899, 16.86], [3.174, 0.441, 23.396], [3.81, 8.623, 16.746], [8.422, 3.94, 23.399], [4.54, 3.94, 21.927], [2.639, 6.14, 17.776], [8.425, 7.44, 23.403], [8.374, 9.19, 21.445], [7.503, 2.45, 19.345], [5.654, 2.189, 21.642], [3.125, 5.689, 21.444], [5.983, 7.442, 23.454], [2.06, 6.795, 15.085], [0.402, 9.188, 21.641], [0.293, 7.855, 16.933], [4.542, 0.439, 21.925], [7.128, 9.189, 23.032], [5.654, 5.691, 21.64], [1.876, 2.568, 18.547], [4.617, 0.09, 15.734], [5.603, 3.31, 16.045], [0.501, 8.388, 14.722], [1.711, 4.341, 15.746], [2.947, 0.146, 12.431], [5.694, 7.418, 13.154], [8.399, 9.028, 18.006], [2.699, 6.382, 10.434], [1.206, 5.128, 13.748], [5.51, 6.402, 17.33], [8.222, 6.264, 17.149], [6.43, 1.368, 15.543], [2.488, 6.704, 19.708], [1.262, 7.69, 10.409], [7.379, 6.324, 14.782], [8.564, 1.661, 15.529], [3.745, 2.11, 15.031]]}, "run_times": ["melt and quench of 2 cells with the learned potential PET-MAD, 64 runs (162 atoms): 2,185 to 7,418 s each on 4 vCPUs (AMD EPYC, Intel Xeon).", "r²SCAN relaxation in VASP, 126 runs (162 atoms): 1,263 to 5,955 s each on 16 vCPUs (AMD EPYC, Intel Xeon).", "HSE06 single point in VASP, 4 runs (162 atoms): 1,555 to 2,656 s each on 16 vCPUs (AMD EPYC)."]}